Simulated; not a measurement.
{"formula": "Mg15Sb", "space_group": "P-6m2", "property": "Bader charges", "method": {"name": "r²SCAN, with Bader's analysis of the density", "program": "our DFT code", "known_error": "In our tests on over 100 crystals, our DFT code's and VASP's mean charges of an element differed by 0.01 e in the median, and by about 0.3 e at most, in perchlorates, where our DFT code's match a calculation with all the electrons."}, "notes": ["A Bader charge is not an oxidation state: in a salt it's usually smaller, and in an alloy it also counts how the atoms share the space.", "Our own script averages the atoms' charges, and gives any maximum of the density on a bond between two like atoms of a non-metal or metalloid to those atoms.", "Electrons between the atoms, as in an electride, count as an atom's unless the density has a maximum there.", "The values leave out spin–orbit coupling."], "caution": "Some of these results are doubtful; see the notes after them.", "structure": {"cell": {"a": 6.356, "c": 10.341}, "sites": [["Mg", "1a", 0, 0, 0], ["Mg", "2h", "1/3", "2/3", 0.249], ["Mg", "3j", 0.5007, 0.4993, 0], ["Mg", "3k", 0.4985, 0.5015, 0.5], ["Mg", "6n", 0.8322, 0.1678, 0.2501], ["Sb", "1b", 0, 0, 0.5]], "relaxed_in": "r²SCAN", "starting_structure": "a calculated one from the Materials Project"}, "values": {"mean_charges_e": {"Mg": null, "Sb": -2.7}, "mean_basin_volumes_Å3": {"Mg": 16.1, "Sb": 50.9}, "electrons_outside_the_atoms_per_formula_unit": null}, "ground_state": {"method": "r²SCAN", "program": "our DFT code", "energy_above_hull_meV_per_atom": 49, "magnetic_order": "none"}, "notes_on_the_results": {"notes": ["The density has maxima away from the nuclei, whose 6.98 electrons per formula unit belong to no atom.", "Some are so faint that a small change of the density could remove them. Mg has +0.65 e with them and about +0.23 without, so its charge is not settled.", "The basins leave out 19% of the cell, where the density is under 0.001 electrons per bohr³ or belongs to no atom."]}, "run_times": {"this_property": ["Our DFT code, r²SCAN single point with Bader charges (16 atoms, 847 k-points): 42 s on 16 vCPUs (Intel Xeon)."]}}